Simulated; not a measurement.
{"formula": "GeTeSe", "space_group": "P1", "property": "Bader charges", "method": {"name": "r²SCAN+rVV10, with Bader's analysis of the density", "program": "our DFT code", "known_error": "In our tests on over 100 crystals, our DFT code's and VASP's mean charges of an element differed by 0.01 e in the median, and by about 0.3 e at most, in perchlorates, where our DFT code's match a calculation with all the electrons."}, "notes": ["Sites are numbered by element in the order of the structure's list, and are given only where an element's atoms differ by 0.05 e or more.", "A Bader charge is not an oxidation state: in a salt it's usually smaller, and in an alloy it also counts how the atoms share the space.", "Our own script averages the atoms' charges, and gives any maximum of the density on a bond between two like atoms of a non-metal or metalloid to those atoms.", "The values leave out spin–orbit coupling.", "The remaining notes are on the crystal's structure and ground state.", "The ground state's two gaps alone don't show whether spin–orbit coupling has inverted the bands."], "caution": "The crystal's structure or ground state is in some doubt; see the notes after the results.", "values": {"mean_charges_e": {"Ge": 0.68, "Te": -0.15, "Se": -0.53}, "charges_of_unlike_sites_e": {"Ge1": 0.55, "Ge2": 0.81, "Te1": -0.09, "Te2": -0.21}, "mean_basin_volumes_Å3": {"Ge": 18.1, "Te": 38.5, "Se": 33.4}}, "structure": {"cell": {"a": 3.859, "b": 6.475, "c": 7.579, "alpha": 78.45, "beta": 77.23, "gamma": 89.78}, "sites": [["Ge", "1a", 0, 0, 0], ["Ge", "1a", 0.1815, 0.5385, 0.7189], ["Te", "1a", 0.0991, 0.9441, 0.6614], ["Te", "1a", 0.4134, 0.8053, 0.1977], ["Se", "1a", 0.0352, 0.3591, 0.0304], ["Se", "1a", 0.7622, 0.4308, 0.5564]], "relaxed_in": "r²SCAN+rVV10", "starting_structure": "a calculated one from the Alexandria database"}, "ground_state": {"method": "r²SCAN+rVV10", "program": "our DFT code", "energy_above_hull_meV_per_atom": 65, "magnetic_order": "none"}, "notes_on_the_results": {"notes": ["The remaining notes are on the crystal's structure and ground state.", "In r²SCAN+rVV10, a gap as narrow as this crystal's is often half the real one, or less."]}, "run_times": {"this_property": ["Our DFT code, r²SCAN+rVV10 single point with Bader charges (6 atoms, 240 k-points): 19 s on 16 vCPUs (AMD EPYC)."]}}